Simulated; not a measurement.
{"formula": "Ag2(SO4)F", "space_group": "C2", "property": "plasma frequency and Fermi velocity", "method": {"name": "r²SCAN+rVV10", "program": "The DFT code and BoltzTraP2 26.3.1", "known_error": "In our tests on 28 metals, its plasma frequencies missed the measured ones by 13% in the median and were mostly too high, most of all in the magnets Fe and FeSn, at 1.7 and 2.6 times the measured."}, "notes": ["BoltzTraP2 interpolated the bands from 1569 irreducible k-points. The sums over the Fermi surface are at 300 K, without spin–orbit coupling. The plasma frequency is Drude's, unscreened. All electrons are taken to have one mean free path λ, which isn't calculated. Correlations that make electrons heavier are left out."], "caution": "The crystal's structure or ground state is in some doubt; see the notes after the results.", "structure": {"cell": {"a": 7.3, "b": 5.873, "c": 4.993, "beta": 111.18}, "sites": [["Ag", "4c", 0.1808, 0, 0.2705], ["S", "2a", 0, 0.5028, 0], ["O", "4c", 0.0518, 0.3619, 0.2619], ["O", "4c", 0.1697, 0.6518, 0.0149], ["F", "2b", 0, 0.894, 0.5]], "relaxed_in": "r²SCAN+rVV10", "starting_structure": "a calculated one from the Alexandria database"}, "values": {"plasma_frequency_eV": 2.02, "rms_fermi_velocity_1e5_m_per_s": 1.72, "resistivity_times_mean_free_path_1e-16_ohm_m2": 23.0, "lowest_plasma_frequency_eV": 0.66, "highest_plasma_frequency_eV": 2.89, "resistivity_times_mean_free_path_along_best_axis_1e-16_ohm_m2": 11.9, "resistivity_times_mean_free_path_along_worst_axis_1e-16_ohm_m2": 148}, "ground_state": {"method": "r²SCAN+rVV10", "program": "dft", "energy_above_hull_meV_per_atom": 32, "magnetic_order": "none"}, "notes_on_the_results": {"notes": ["The plasma frequency is 2.89 eV at 11° from [10−1], 1.87 along b and 0.66 at 12° from [101], with a root mean square of 2.02. On their own k-mesh, these sums have 0.66 states per eV and atom at the Fermi level.", "The resistivity times λ is 11.9 × 10⁻¹⁶ Ω m² at 13° from [10−1], 25.2 along b and 148 at 10° from [101], with a harmonic mean of 23.0.", "The remaining notes are on the crystal's structure and ground state.", "The crystal's relaxation began in space group I222 with 8 atoms in the primitive cell, and didn't keep that symmetry.", "By the formula's charges, there are holes on its Ag or its anions, which r²SCAN+rVV10 may spread too far. So the real crystal may have moments or a gap, as most other salts with such holes do in our calculations."]}, "run_times": {"this_property": ["r²SCAN+rVV10 single point with band energies, 5 runs (8 atoms, 432 k-points): from 11 s (bands at 222 k-points) to 24 s (bands at 1,569 k-points) on 16 vCPUs (AMD EPYC), summing to 84 s.", "BoltzTraP2, band interpolation and Boltzmann transport, 3 runs (8 atoms, 2 bands): from 3 s (222 irreducible k-points) to 13 s (1,569 irreducible k-points) on 4 vCPUs (Intel Xeon), summing to 19 s.", "Together these used 24 vCPU-minutes."]}}